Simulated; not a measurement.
{"formula": "K2Mg(CO3)2", "space_group": "R-3m", "property": "relaxed structure and ground state", "method": {"name": "PBE", "program": "dft", "in_general": "The crystal is relaxed with density functional theory in a plane-wave PAW code, using PBE, a GGA functional, with spin. DFT starts from a learned potential's guess (PET-MAD or PET-OMat) where that lies near the starting structure, and from the starting structure too where the guess goes far. A few collinear magnetic orders are tried wherever a moment survives, and the relaxation keeps the starting symmetry unless such an order lowers it. All this is at 0 K, for perfectly ordered crystals, without zero-point energy, spin–orbit coupling, a Hubbard U or long-range dispersion forces."}, "values": {"volume_Å3_per_atom": 12.69, "density_g_per_cm3": 2.65, "formation_energy_eV_per_atom": -1.894, "band_gap_eV": 4.12, "least_direct_gap_eV": 4.12, "magnetic_order": "none"}, "structure": {"cell": {"a": 5.206, "c": 17.84}, "sites": [["K", "6c", 0, 0, 0.2118], ["Mg", "3a", 0, 0, 0], ["C", "6c", 0, 0, 0.4027], ["O", "18h", 0.1439, 0.8561, 0.5959]], "relaxed_in": "PBE", "starting_structure": "a calculated one from the Materials Project", "before_relaxation": {"space_group": "R-3m", "cell": {"a": 5.16, "c": 17.102}, "sites": [["K", "6c", 0, 0, 0.2105], ["Mg", "3a", 0, 0, 0], ["C", "6c", 0, 0, 0.4041], ["O", "18h", 0.1446, 0.8554, 0.5947]]}}, "notes_on_the_results": {"notes": ["Relaxed K₂Mg(CO₃)₂: space group R-3m, 11 atoms in the primitive cell, 12.69 Å³ per atom, 2.65 g/cm³", "Neighbours: K has 9 O (6 at 2.76 and 3 at 3.04 Å), 4 C (3 at 3.15 and 1 at 3.41 Å) and 3 K at 3.41 Å [3 more C at 3.94 Å]. Mg has 6 O at 2.12 Å [MgO₆ octahedron]. C has 3 O at 1.30 Å and 4 K (3 at 3.15 and 1 at 3.41 Å). O has 1 C at 1.30 Å, 1 Mg at 2.12 Å and 3 K (2 at 2.76 and 1 at 3.04 Å). The shortest K–Mg distance is 3.71 Å.", "Formation energy: −1.894 eV per atom, from bcc K (space group Im-3m), hcp Mg (space group P6_3/mmc), graphite (space group P6_3/mmc) and O₂ molecules.", "Magnetism: no moments survive from a start with parallel spins.", "Band gap (PBE): 4.12 eV, direct, at Γ."]}, "run_times": {"this_calculation": ["PBE single point, 2 runs (11 atoms): 4 s (245 k-points) and 7 s (108 k-points, spin-polarised) on 4 vCPUs (AMD EPYC).", "PBE relaxation (11 atoms, 108 k-points, 8 steps): 13 s on 4 vCPUs (AMD EPYC).", "PBE single point with band energies, 2 runs (11 atoms, 108 k-points): 5 s (bands at 60 k-points) and 6 s (bands at 13 k-points) on 4 vCPUs (AMD EPYC).", "Together these used 2.3 vCPU-minutes."]}}